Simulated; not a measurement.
{"formula": "Ba2IF3", "space_group": "P-3m1", "property": "spin–orbit splittings at the band edges", "method": {"name": "r²SCAN with spin–orbit coupling", "program": "dft", "known_error": "In our tests on 11 semiconductors with no atom heavier than tellurium, r²SCAN's split-off energies were typically 5% under the measured ones (in Carrier and Wei, arXiv:cond-mat/0403409), while its gaps are usually too narrow, and its spin splittings have had only one test against measurement (Sakano et al., arXiv:1205.3005)."}, "notes": ["The bands, and so the gap, were made self-consistent with spin–orbit coupling, with no atom moved.", "The crystal has an inversion, which with time reversal keeps every level twofold, so no band's spins are split.", "The remaining notes are on the crystal's structure and ground state.", "The gap of a halide in r²SCAN is typically 25 to 35% too narrow, by our tests.", "With spin–orbit coupling a gap in r²SCAN is usually too narrow, so it needn't be nearer the real one than the gap without."], "structure": {"cell": {"a": 4.491, "c": 8.164}, "sites": [["Ba", "2d", "1/3", "2/3", 0.3201], ["I", "1a", 0, 0, 0], ["F", "1b", 0, 0, 0.5], ["F", "2d", "1/3", "2/3", 0.6474]], "relaxed_in": "r²SCAN", "starting_structure": "a calculated one from the Open Quantum Materials Database"}, "values": {"r²SCAN_gap_without_the_coupling_eV": 5.47, "r²SCAN_gap_with_the_coupling_eV": 5.15, "valence_top_at": "A", "conduction_bottom_at": "Γ", "valence_spin_splitting_meV": 0, "valence_spin_splitting_coefficient_α_eV_Å": 0, "conduction_spin_splitting_meV": 0, "conduction_spin_splitting_coefficient_α_eV_Å": 0}, "ground_state": {"method": "r²SCAN", "program": "dft", "energy_above_hull_meV_per_atom": 22, "magnetic_order": "none"}, "notes_on_the_results": {"notes": ["Without the coupling, the valence edge at A has three levels within 1.18 eV. With it, the second pair of levels there lies 509 meV lower than the first, and the third 1.72 eV lower. The closest fit to one threefold level has a split-off energy of 975 meV. That doesn't count as a value, since levels so far apart may be unrelated, and fit by chance.", "Without the coupling, the conduction edge isn't a threefold level that lies clear of the other bands, so it gets no split-off energy."]}, "run_times": {"this_property": ["r²SCAN+SOC single point with band energies (6 atoms, 75 k-points, with a search for the band edges over many further k-points): 6 s on 16 vCPUs (Intel Xeon)."]}}